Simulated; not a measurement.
{"formula": "Zn2P2S7", "space_group": "C2", "property": "relaxed structure and formation energy", "method": {"name": "r²SCAN", "program": "dft", "known_error": "On compounds other than oxides and halides in our tests, it missed measured formation enthalpies by 0.06 eV per atom and volumes by 1.6% on average. Its competing phases and elements may have used one too. Put on one zero, their energies agreed within 0.13 meV per atom in nine of ten, but about one magnetic run in fifty ended in another state."}, "notes": ["A learned potential took the relaxation's first steps, and DFT finished it. No distortion of lower symmetry was looked for, except any that an order of spins or orbitals brings, so the crystal may be unstable against one.", "The hull is built from a list of measured and predicted phases of these elements, in the same method. Most of those were relaxed by a learned potential and then loosely by DFT, which in a few left the potential's cell as it was.", "A label such as S1 counts that element's sites, in the structure's order.", "The formation energy is relative to hcp Zn, black P (measured enthalpies usually start from red P or else from white P, which lies higher) and orthorhombic S₈.", "Our list of phases has no other structure of this formula, so none was compared.", "The gap in r²SCAN is typically 20 to 30% too narrow, by our tests."], "values": {"formation_energy_eV_per_atom": -0.497, "energy_above_hull_meV_per_atom": 9, "cohesive_energy_eV_per_atom": 3.26, "band_gap_eV": 2.66, "gap_is_direct": false, "least_direct_gap_eV": 2.78, "density_g_per_cm3": 2.9, "volume_Å3_per_atom": 21.7, "magnetic_order": "none", "dimensions_of_bonding": 3, "is_polar": true, "nearest_neighbours_Å": {"P–S": 2.0, "Zn–S": 2.31}, "neighbours": {"Zn": "4 S at 2.31 to 2.39 Å [ZnS₄ tetrahedron, angles 102 to 119°]", "P": "4 S at 2.00 to 2.15 Å", "S1": "2 P at 2.15 Å (105° apart)", "S2": "1 P at 2.00 Å and 1 Zn at 2.32 Å (P–S–Zn 109°)", "S3": "1 P at 2.09 Å and 2 Zn at 2.38 and 2.39 Å", "S4": "1 P at 2.01 Å and 1 Zn at 2.31 Å (P–S–Zn 109°)"}, "lowest_mixture_of_other_formulas": [{"formula": "Zn3P2S8", "space_group": "P-4n2", "share_of_atoms": 0.545, "formation_energy_eV_per_atom": -0.582, "structure_is_from": "the Materials Project"}, {"formula": "Zn4(P2S6)3", "space_group": "C2/m", "share_of_atoms": 0.392, "formation_energy_eV_per_atom": -0.454, "structure_is_from": "the Materials Project"}, {"formula": "P2S7", "space_group": "P2_1/c", "share_of_atoms": 0.063, "formation_energy_eV_per_atom": -0.178, "structure_is_from": "the Materials Project"}], "energy_above_that_mixture_meV_per_atom": 9}, "structure": {"cell": {"a": 10.647, "b": 5.617, "c": 8.294, "beta": 105.78}, "sites": [["Zn", "4c", 0.2048, 0, 0.6484], ["P", "4c", 0.0771, 0.9723, 0.2096], ["S", "2a", 0, 0.204, 0], ["S", "4c", 0.0525, 0.7617, 0.7252], ["S", "4c", 0.1356, 0.2301, 0.3968], ["S", "4c", 0.2201, 0.789, 0.1506]], "relaxed_in": "r²SCAN", "before_relaxation": {"source": "a calculated one from the Open Quantum Materials Database", "space_group": "C2", "cell": {"a": 10.704, "b": 5.661, "c": 8.277, "beta": 105.34}, "sites": [["Zn", "4c", 0.2023, 0, 0.6497], ["P", "4c", 0.0798, 0.9702, 0.2095], ["S", "2a", 0, 0.1994, 0], ["S", "4c", 0.0487, 0.7587, 0.7236], ["S", "4c", 0.1361, 0.2297, 0.3953], ["S", "4c", 0.2235, 0.791, 0.1487]]}}, "notes_on_the_results": {"notes": ["Through its 4 S, Zn shares corners with 2 Zn (Zn–S–Zn 115°) and 4 P. Through its 4 S, P shares corners with 4 Zn and 1 P (P–S–P 105°).", "The relaxed crystal is itself among the listed phases, one built by analogy with a form of Hg₂P₂S₇.", "No moments survive from a start with parallel spins.", "The band gap is indirect, from the zone-boundary point k = (0.5, 0.5, −0.5) to the zone-boundary point k = (1, 0, −0.5). The least direct gap lies at the zone-boundary point k = (1, 0, −0.5). Here k is in the reciprocal axes of the conventional cell."]}, "run_times": {"relaxation_and_ground_state": ["The learned potential PET-MAD, first guess at the structure, which DFT may not use (11 atoms): 15 s on 4 vCPUs (Intel Xeon).", "r²SCAN single point, 2 runs (11 atoms): 18 s (48 k-points, spin-polarised) and 19 s (192 k-points) on 4 vCPUs (AMD EPYC).", "r²SCAN relaxation (11 atoms, 48 k-points, 6 steps): 18 s on 4 vCPUs (AMD EPYC).", "r²SCAN single point with band energies (11 atoms, 48 k-points, bands at 91 k-points): 9 s on 16 vCPUs (AMD EPYC).", "r²SCAN single point with band energies, 2 runs (11 atoms, 48 k-points): 9 s (bands at 10 k-points) and 15 s (bands at 41 k-points) on 4 vCPUs (AMD EPYC).", "Together these used 8.7 vCPU-minutes."]}}